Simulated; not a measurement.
{"material": "P-6m2 WN(0001) on Fm-3m Ag(111)", "family": "joints between two conductors", "design": {"substrate": "Ag", "film": "WN", "fit": 1}, "method": "One abrupt interface between two stoichiometric slabs in vacuum, at 0 K, with the film strained to the substrate. Indices are on the axes of each space group's standard setting. Each crystal was relaxed beforehand in r²SCAN+rVV10 in VASP. The learned potential PET-MAD ranked its faces and endings, and with D3 chose the arrangement, and but for magnetic metals and some other magnets set the film's thinning and inner displacements and each slab's far face, which DFT holds as they are. r²SCAN+rVV10 in our DFT code (PAW, 480 eV, dipole correction) relaxed up to 6 Å on each side of the interface, and the same atoms of each slab alone, for up to three pairs of endings. The values are those of the pair with the highest work of separation less the cost of its two cuts, which is the potential's less what the bare slabs gain in DFT.", "check_against_measurements": {"summary": "The works were compared with published values for 30 pairs. The 6 pairs of solid elements, whose values rest on estimated surface energies, were 0.27 J/m² off (root mean square), but the 24 of a metal on a carbide, nitride or boride, mostly measured as liquid drops and then raised by 28% (the median by which the solid metals' calculated surface energies exceed their liquids' measured surface tensions), were 1.3 J/m² too high on average, and their differences hardly beat predicting none (1.15 against 1.26 J/m²). The work functions of 41 faces, nearly all of elements, were 0.31 eV off, and 0.11 eV too low on average. Works between other compounds, and the distance, are unchecked. About a fifth of the library was added after this comparison: most of its magnets, ordered alloys and semimetals, every crystal of over 24 atoms, and those with Pr, Nd or a noble gas.", "properties": {"work of separation": {"bar": "missed, with an error in a change of 1.18 J/m², against a bar of 0.45 and 1.44 for predicting no change", "least_change_taken_as_resolved": "1.45 J/m²"}, "contact potential": {"bar": "missed, with an error in a change of 0.41 eV, against a bar of 0.30 and 0.82 for predicting no change", "least_change_taken_as_resolved": "0.45 eV"}}}, "warnings": ["Nothing tests how far the two crystals would react in time, or whether this interface could be grown. Other faces, endings or oxygen contents can give very different values."], "substrate": {"formula": "Ag", "space_group": "Fm-3m", "lattice_lengths_A": [4.083, 4.083, 4.083], "face": "(111)", "cells_in_the_ending": 1, "outer_planes_before_relaxing": "Ag, Ag at 2.4 Å", "bare_work_function_eV": 4.47}, "film": {"formula": "WN", "space_group": "P-6m2", "lattice_lengths_A": [2.845, 2.845, 2.888], "face": "(0001)", "cells_in_the_ending": 1, "outer_planes_before_relaxing": "W, N at 1.4 Å, W at 2.9 Å", "on_the_relaxed_bare_face": "each element's outermost atom lies at a depth of 0.0 Å for W and 1.4 Å for N", "note": "The lattice lengths are the unstrained crystal's, and the bare levels the strained film's.", "bare_work_function_eV": 5.25}, "fit": "1 cell of WN(0001) on 1 of Ag(111), with [2-1-10] along [10-1], in 7.2 Å² and 13 atoms; the film is strained by +1.5% and +1.5% in the plane and −0.9% along its normal", "values": {"work_of_separation_J_per_m2": 3.72, "shortest_distance_across_A": 2.89, "contact_potential_eV": 0.78}, "standard_errors": {}, "definitions": {"work_of_separation_J_per_m2": "The energy to part the interface into two relaxed slabs, with the film still strained.", "shortest_distance_across_A": "The shortest distance between an atom of the substrate and one of the film.", "contact_potential_eV": "The film's work function less the substrate's, on the bare faces that join."}, "search": ["the learned potential PET-MAD, with D3's dispersion, relaxed 32 placings of 2 pairs of endings, and has a work of separation of 3.51 J/m² for this one", "WN ends, before relaxing and in one cell of its face, in W, N at 1.4 Å, W at 2.9 Å"], "other_endings": ["in the same DFT with WN ending in N, W at 1.4 Å, N at 2.9 Å, which ranks 1.32 J/m² behind: contact potential +2.55 eV and work of separation 2.40 J/m², with a bare work function of 7.02 eV for WN and N–Ag nearest across (its joined cell's furthest atom, of N, moved 0.29 Å)"], "bonding": "shortest distance across 2.89 Å (W–Ag, the film's atom first); contacts within 1.17 times their covalent radii and 0.7 Å of both atoms' shortest: W–Ag 41.6 per nm² at 2.89–2.92 Å", "structure": {"cell_A": [[2.887, 0.0, 0.0], [-1.443, 2.5, 0.0], [0.0, 0.0, 34.56]], "symbols": "Ag Ag Ag Ag Ag N W N W N W N W", "substrate_atoms": 5, "positions_from_the_learned_potential_A": [[0.0, 1.67, 6.56], [1.44, 2.5, 8.92], [1.44, 0.83, 11.27], [-0.01, 1.66, 13.62], [1.43, 2.48, 15.96], [-0.02, 1.65, 28.0], [1.42, 0.82, 26.89], [-0.02, 1.64, 25.35], [1.42, 0.81, 24.0], [-0.02, 1.64, 22.59], [1.43, 0.82, 21.15], [-0.01, 1.65, 19.8], [1.43, 0.82, 18.36]], "relaxed_positions_A": [[0.0, 1.67, 6.56], [1.44, 2.5, 8.92], [1.44, 0.83, 11.27], [0.0, 1.66, 13.62], [1.46, 2.47, 15.96], [-0.02, 1.66, 27.99], [1.42, 0.83, 26.88], [-0.02, 1.66, 25.34], [1.42, 0.82, 23.99], [-0.02, 1.65, 22.57], [1.43, 0.81, 21.13], [-0.0, 1.64, 19.76], [1.43, 0.81, 18.34]], "largest_force_eV_per_A": 0.048}, "run_times": ["structure search with the learned potential PET-MAD and D3 (13 atoms): 69 s on 16 vCPUs (AMD EPYC).", "r²SCAN+rVV10 relaxation of a slab in our DFT code, 5 runs (5 to 13 atoms): 10 to 27 s each on 16 vCPUs (AMD EPYC).", "r²SCAN+rVV10 single point of a slab in our DFT code, 5 runs (5 to 13 atoms): 8 to 23 s each on 16 vCPUs (AMD EPYC)."]}